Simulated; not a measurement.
{"formula": "ScMg3Ag", "space_group": "C2/m", "property": "electric field gradients and quadrupole couplings", "method": {"name": "r²SCAN", "program": "dft", "known_error": "In our tests on 74 crystals, 83 quadrupole couplings of various elements lay typically 10% from the measured ones, and within 25% four times in five, though small ones can be far off."}, "notes": ["The gradients are for atoms at rest. Vzz is the tensor's principal value of largest size. A coupling is the size of eQVzz/h, for the isotope's tabulated quadrupole moment Q (Stone, IAEA, INDC(NDS)-0833, 2021). A site's number counts its element's sites in the structure's order."], "caution": "Some of these results are doubtful; see the notes after them.", "structure": {"cell": {"a": 14.128, "b": 4.892, "c": 6.298, "beta": 101.91}, "sites": [["Sc", "4i", 0.1013, 0, 0.4412], ["Mg", "4i", 0.099, 0, 0.9325], ["Mg", "4i", 0.3007, 0, 0.2938], ["Mg", "4i", 0.3169, 0, 0.7999], ["Ag", "4i", 0.4917, 0, 0.2581]], "relaxed_in": "r²SCAN", "starting_structure": "a calculated one from the Alexandria database"}, "values": {"sites": {"Sc": {"Vzz_1e21_V_per_m2": -1.31, "asymmetry": 0.92, "Vzz_axis": "at 64° to its shortest bond (to Ag)", "isotope": "45Sc", "quadrupole_coupling_size_MHz": 6.97, "highest_NQR_line_MHz": 1.36}, "Mg1": {"Vzz_1e21_V_per_m2": -1.4, "asymmetry": 0.69, "isotope": "25Mg", "quadrupole_coupling_size_MHz": 6.74, "highest_NQR_line_MHz": 1.88}, "Mg2": {"Vzz_1e21_V_per_m2": 0.93, "asymmetry": 0.59, "isotope": "25Mg", "quadrupole_coupling_size_MHz": 4.48, "highest_NQR_line_MHz": 1.27}, "Mg3": {"Vzz_1e21_V_per_m2": 0.88, "asymmetry": 0.24, "isotope": "25Mg", "quadrupole_coupling_size_MHz": 4.23, "highest_NQR_line_MHz": 1.25}, "Ag": {"Vzz_1e21_V_per_m2": 2.28, "asymmetry": 0.93}}}, "ground_state": {"method": "r²SCAN", "program": "dft", "energy_above_hull_meV_per_atom": 91, "magnetic_order": "none"}, "notes_on_the_results": {"notes": ["At Mg1, Mg2, Mg3 and Ag, a coarser mesh of k-points may change the gradient by up to a quarter, or by 0.04 × 10²¹ V/m² where it is small.", "Where the asymmetry is near 1, Vzz's sign and axis say little."]}, "run_times": {"this_property": ["r²SCAN single point with electric field gradients, 2 runs (10 atoms): 13 s (1,024 k-points) and 17 s (1,920 k-points) on 16 vCPUs (AMD EPYC)."]}}